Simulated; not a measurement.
{"formula": "FeRu6Al5", "space_group": "Immm", "property": "electric field gradients and quadrupole couplings", "method": {"name": "r²SCAN", "program": "dft", "known_error": "In our tests on 74 crystals, none a known magnet or with a U, 83 quadrupole couplings lay typically 10% from the measured ones, but small ones can be far off, and in four salts with nearly degenerate d orbitals Fe's Mössbauer splittings were mostly 1.6 to 3 times too large."}, "notes": ["The gradients are for atoms at rest. Vzz is the tensor's principal value of largest size. A coupling is the size of eQVzz/h, for the isotope's tabulated quadrupole moment Q (Stone, IAEA, INDC(NDS)-0833, 2021). A site's number counts its element's sites in the structure's order.", "The gradients are those of the magnetic state, whose order, uneven filling of the orbitals or slight distortion can give a site a gradient or an asymmetry that the structure's symmetry forbids. Where it makes a site's atoms differ, the largest is given. An NQR line leaves out the hyperfine field of that order, which would split it.", "The remaining notes are on the crystal's structure and ground state.", "r²SCAN puts the magnetic metals Cr, Fe and Co too low in energy beside many of their compounds, so one that has been made can seem unstable, most of all where that element is among its competing phases.", "r²SCAN can give a metal moments that are too large, or that the real one lacks, and can choose the wrong order."], "caution": "Some of these results are doubtful; see the notes after them.", "structure": {"cell": {"a": 4.21, "b": 5.951, "c": 12.621}, "sites": [["Fe", "2a", 0, 0, 0], ["Ru", "4h", 0, 0.2527, 0.5], ["Ru", "8l", 0, 0.2485, 0.1651], ["Al", "2d", 0.5, 0, 0.5], ["Al", "4i", 0, 0, 0.3329], ["Al", "4j", 0.5, 0, 0.1663]], "relaxed_in": "r²SCAN", "starting_structure": "a calculated one from the Alexandria database"}, "values": {"sites": {"Fe": {"Vzz_1e21_V_per_m2": 0.26, "asymmetry": 0.59}, "Ru1": {"Vzz_1e21_V_per_m2": -2.42, "asymmetry": 0.9, "isotope": "101Ru", "quadrupole_coupling_size_MHz": 27.0, "highest_NQR_line_MHz": 7.24}, "Ru2": {"Vzz_1e21_V_per_m2": 2.45, "asymmetry": 0.04, "isotope": "101Ru", "quadrupole_coupling_size_MHz": 27.2, "highest_NQR_line_MHz": 8.16}, "Al1": {"Vzz_1e21_V_per_m2": 0.31, "asymmetry": 0.87, "Vzz_axis": "along a", "isotope": "27Al", "quadrupole_coupling_size_MHz": 1.11, "highest_NQR_line_MHz": 0.3}, "Al2": {"Vzz_1e21_V_per_m2": 0.07, "asymmetry": 0.52, "Vzz_axis": "along c", "isotope": "27Al", "quadrupole_coupling_size_MHz": 0.253, "highest_NQR_line_MHz": 0.072}, "Al3": {"Vzz_1e21_V_per_m2": -0.13, "asymmetry": 0.47, "Vzz_axis": "along a", "isotope": "27Al", "quadrupole_coupling_size_MHz": 0.477, "highest_NQR_line_MHz": 0.137}}}, "ground_state": {"method": "r²SCAN", "program": "dft", "energy_above_hull_meV_per_atom": 6, "magnetic_order": "antiferromagnetic"}, "notes_on_the_results": {"notes": ["By Löwdin's projections, Al1's p orbital along the axis of Vzz holds 0.72 electrons, and the two across it 0.76 each on average; Al2's p orbital along the axis of Vzz holds 0.72 electrons, and the two across it 0.72 each on average; Al3's p orbital along the axis of Vzz holds 0.75 electrons, and the two across it 0.73 each on average. These counts move charge from anions to cations, so they compare only between sites with like neighbours, and to about 0.03 electron. In our tests an imbalance of under 0.2 electron followed the gradient poorly.", "At Fe, Ru1 and Ru2, a coarser mesh of k-points may change the gradient by up to a quarter, or by 0.04 × 10²¹ V/m² where it is small.", "Where the asymmetry is near 1, Vzz's sign and axis say little."]}, "run_times": {"this_property": ["r²SCAN single point with electric field gradients, 2 runs (24 atoms, spin-polarised): 60 s (288 k-points) and 96 s (600 k-points) on 16 vCPUs (AMD EPYC).", "r²SCAN single point (24 atoms, 288 k-points, spin-polarised): 62 s on 16 vCPUs (AMD EPYC).", "Together these used 58 vCPU-minutes."]}}